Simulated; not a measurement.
{"formula": "Au9InSn2", "space_group": "P-1", "property": "Mössbauer parameters", "of": {"nucleus": "119Sn"}, "method": {"name": "r²SCAN", "program": "dft", "known_error": "In our tests its isomer shifts missed 27 measured ones by 0.12 mm/s on average, and its splittings were typically a quarter off, and too large for tin(II)."}, "notes": ["The parameters are for atoms at rest. Velocities are for the γ ray of 23.87 keV. The splitting has the sign of eQVzz, for the excited level's tabulated quadrupole moment Q of −132 mb (Stone, IAEA, INDC(NDS)-0833, 2021).", "The isomer shift is against CaSnO₃ or SnO₂, from the density at the nucleus by a straight line that is fitted to the measured shifts of 27 sites. How well it ranks similar crystals hasn't been tested.", "Spin–orbit coupling is left out, which can move the gradients at and beside Au, In and Sn. In our tests it moved some heavy elements' by next to nothing, and Bi's in Bi₂Se₃ by over half.", "Where the asymmetry is near 1, the signs and Vzz's axis say little."], "values": {"sites": {"Sn": {"isomer_shift_mm_per_s": 2.32, "quadrupole_splitting_mm_per_s": 0.29, "Vzz_1e21_V_per_m2": 3.08, "asymmetry": 0.98}}}, "structure": {"cell": {"a": 5.804, "b": 6.849, "c": 7.184, "alpha": 104.27, "beta": 110.77, "gamma": 106.3}, "sites": [["Au", "1a", 0, 0, 0], ["Au", "2i", 0.016, 0.3023, 0.3676], ["Au", "2i", 0.1686, 0.1691, 0.7203], ["Au", "2i", 0.2481, 0.5847, 0.9921], ["Au", "2i", 0.4748, 0.3865, 0.2734], ["In", "1d", 0.5, 0, 0], ["Sn", "2i", 0.3094, 0.7636, 0.4037]], "relaxed_in": "r²SCAN", "starting_structure": "a calculated one from the Alexandria database"}, "ground_state": {"method": "r²SCAN", "program": "dft", "energy_above_hull_meV_per_atom": 48, "magnetic_order": "none"}, "notes_on_the_results": {"notes": ["At Sn, a coarser mesh of k-points changes the quadrupole splitting by 0.03 mm/s.", "At Sn the asymmetry is so near 1 that the quadrupole splitting and Vzz have no sign.", "By Löwdin's projections, Sn's valence shell holds 1.63 s and 2.77 p electrons, of which the p orbital along the axis of Vzz holds 0.93 electrons, and the two across it 0.92 each on average. These counts move charge from anions to cations, so they compare only between sites with like neighbours, and to about 0.03 electron. In our tests an imbalance of under 0.2 electron followed the gradient poorly. In a few test crystals an s electron was worth about +3.6 mm/s of shift, and a p electron −0.4."]}, "run_times": {"this_property": ["r²SCAN single point with electric field gradients, 2 runs (12 atoms): 47 s (420 k-points) and 63 s (891 k-points) on 16 vCPUs (Intel Xeon).", "r²SCAN single point (12 atoms, 420 k-points): 67 s on 16 vCPUs (Intel Xeon).", "Together these used 47 vCPU-minutes."]}}